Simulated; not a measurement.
{"title": "Diffusion of Fe through Os, by vacancies", "series": ["Fe in elemental metals, on the host's site", "Guests in Os, on the host's site"], "method": "Plane-wave PAW DFT in our DFT code, in a neutral periodic cell of the ideal crystal, of fixed size, at 0 K, with no zero-point energy or spin–orbit coupling. The learned potential PET-OMat-S 1.0 proposed starting structures, and gives none of the values. r²SCAN relaxed them with quicker settings: a 3×3×2 k-mesh, a smearing of 0.2 eV, coarser grids, larger cores for a host's late metals, and plane waves that fade out around 390 eV. r²SCAN's energies are single points at those structures, on a 6×6×5 mesh (interpolated from a coarser one) with that cutoff at 570 eV and a search for lower electronic and magnetic states, and are extrapolated from a smearing of 0.1 eV to none. PBEsol, RPBE and optB86b-vdW gave single points on the coarse mesh, with spin only where r²SCAN has moments and with those structures stretched to each one's own lattice, and take r²SCAN's correction for the mesh.", "search": "The potential found 8 forms and tried 37 paths between them. r²SCAN then made 9 relaxations, screened the saddles that could matter by single points, and made 9 climbing-image elastic bands, from bent starts. No saddle's vibrations were calculated. The search allows one vacancy, within 4.9 Å of the guest, and at most one host atom on a wrong site, so it leaves out clusters of vacancies. This is diffusion through the perfect lattice, while in a real film grain boundaries are often much faster.", "definitions": "The migration barrier is the highest saddle of the lowest path found on which the guest can travel without end, over the defect's lowest form. The pair has to travel as a whole, so the vacancy must also get round the guest, or leave it and come back. A binding energy is positive where the two attract. The activation energies are the highest saddle over the lone guest on its site, with and without the cost of making the vacancy, and hold at low temperature while few guests are paired. But where a vacancy costs less than the binding energy, most guests on these sites are paired in equilibrium, so the one with equilibrium vacancies counts from the pair, and equals the migration barrier. Clusters aren't allowed for. A guest that prefers another sort of site has to pay that difference too. A removed host atom joins the host. A relaxation volume is by how much the defect would swell the crystal at a fixed shape (which the bulk modulus also assumes), and directions are on the conventional cell's three axes.", "known_errors": "Against measurements, the main method's activation energies were 7% off on average (0.23 eV, and at worst 32% too low, for Pt in Pt) for self-diffusion in 9 metals, and 6% off on average (0.22 eV, and at worst 17% too high, for Al in Zr) for 14 solutes in Ni, W, Ti and Zr. Differences between guests in one host were off by 0.28 eV, which is 74% of their mean size, and 10 of the 11 over 0.3 eV had the right sign. That misses our mark for the differences. The barrier wasn't checked apart from the other terms. In tests, a final mesh 1.6 times as dense moved 9 barriers by 0.01 eV on average (0.4% of their size, and 0.03 eV at most), and 21 vacancies' formation energies by 0.03 eV on average (1.4% of their size, and 0.13 eV at most). Cells of twice the size moved 14 barriers by 0.09 eV on average (3.0% of their size, and 0.39 eV at most), and 12 vacancies' formation energies by 0.07 eV on average (2.3% of their size, and 0.29 eV at most). VASP in our DFT code's place moved 7 barriers by 0.01 eV on average (0.3% of their size, and 0.02 eV at most), and 4 vacancies' formation energies by 0.01 eV on average (0.3% of their size, and 0.02 eV at most). The search can miss a lower path or form. Of 53 routes that a test searched again, twice as hard and with other potentials, 4 ended with a saddle or a resting form over 0.1 eV lower, and 2 with one that much higher, by up to 23% of the barrier. Binding energies are less sure in proportion. The denser mesh moved 7 of them by 0.03 eV on average (9% of their size, and 0.06 eV at most), and the larger cells moved 10 by 0.04 eV (10%, and 0.14 eV at most).", "host": {"name": "Os", "structure": "hexagonal close-packed", "space_group": "P6_3/mmc (194)", "r²SCAN lattice constants, Å": [2.738, 2.738, 4.318], "r²SCAN bulk modulus, GPa": 427, "supercell": "96 sites, at least 10.95 Å from their images"}, "values": {"migration barrier, eV": {"r²SCAN": 2.93, "PBEsol": 2.83, "RPBE": 2.67, "optB86b-vdW": 2.69}, "vacancy's formation energy, eV": {"r²SCAN": 3.27, "PBEsol": 3.48, "RPBE": 3.08, "optB86b-vdW": 3.31}, "activation energy with equilibrium vacancies, eV": {"r²SCAN": 6.04, "PBEsol": 6.39, "RPBE": 5.72, "optB86b-vdW": 6.04}, "binding energy of the lowest pair, eV": {"r²SCAN": 0.16, "PBEsol": -0.07, "RPBE": 0.03, "optB86b-vdW": -0.04}, "activation energy at a fixed concentration of vacancies, eV": {"r²SCAN": 2.76, "PBEsol": 2.91, "RPBE": 2.64, "optB86b-vdW": 2.74}, "r²SCAN binding energy of a pair 4.71 Å apart, partly with the quicker settings, eV": 0.0, "the path's highest hop that moves the guest": {"in which": "the guest moves 2.64 Å", "its top over the lowest pair, eV": {"r²SCAN": 1.37, "PBEsol": 1.84, "RPBE": 1.52, "optB86b-vdW": 1.7}}, "directions": "That barrier is for travel within the (0 0 1) plane or any equivalent. A vacancy that goes further than 4.9 Å from the guest wasn't tried, and might open more directions at that barrier.", "migration barrier in all three dimensions (an upper bound), eV": {"r²SCAN": 3.02, "PBEsol": 2.92, "RPBE": 2.79, "optB86b-vdW": 2.77}, "agreement": "r²SCAN, PBEsol, RPBE and optB86b-vdW put the migration barrier from 2.67 to 2.93 eV, a spread of 9% of r²SCAN's value."}, "rates": {"about": "Each is log₁₀ of a rate in s⁻¹, as ν exp(−E/kT) with that functional's energy. ν is 3.2 THz, the frequency in a sine-shaped well of the limiting hop's r²SCAN height, length and mass. That leaves out the entropy and the number of equivalent hops, which can add two or more decades, and an error of 0.1 eV is 0.75 decades at 400 °C.", "one pair's passages over the highest saddle": {"100 °C": {"r²SCAN": -27.0, "PBEsol": -25.7, "RPBE": -23.6, "optB86b-vdW": -23.9}, "400 °C": {"r²SCAN": -9.4, "PBEsol": -8.7, "RPBE": -7.5, "optB86b-vdW": -7.7}, "800 °C": {"r²SCAN": -1.2, "PBEsol": -0.8, "RPBE": -0.1, "optB86b-vdW": -0.1}}, "one guest atom's, with equilibrium vacancies": {"100 °C": {"r²SCAN": -69.0, "PBEsol": -73.7, "RPBE": -64.7, "optB86b-vdW": -69.1}, "400 °C": {"r²SCAN": -32.7, "PBEsol": -35.3, "RPBE": -30.3, "optB86b-vdW": -32.7}, "800 °C": {"r²SCAN": -15.8, "PBEsol": -17.5, "RPBE": -14.3, "optB86b-vdW": -15.9}}}, "the lowest form, in r²SCAN": {"form": "The guest is on a site of Os, 0.02 Å from its centre. Empty site: Os (2.7 Å from the guest).", "guest's nearest atoms' distances, Å": {"Os": [2.64, 2.64, 2.68, 2.68, 2.7, 2.7, 2.7, 2.73, 2.73, 2.74, 2.74]}, "guest's Bader charge, e": 0.59, "guest's Bader volume, Å³": 10.2, "guest's moment, μB": 2.67, "relaxation volume, Å³": -5.6, "guest's moment in the other methods, μB": {"PBEsol": 1.51, "RPBE": 1.98, "optB86b-vdW": 1.69}, "atoms around the guest (x y z from it, Å)": "Os -1.35 -0.78 2.13; Os 0.00 1.56 2.13; Os -1.36 -0.78 -2.18; Os -0.01 1.57 -2.18; Os 1.35 -0.78 -2.20; Os 1.37 -2.33 -0.02; Os 2.70 -0.03 -0.02; Os -1.36 -2.36 -0.01; Os 1.37 2.36 -0.01; Os -2.74 0.00 -0.02; Os -1.37 2.37 -0.02"}, "the highest saddle, in r²SCAN": {"on a hop in which": "an atom of Os moves 2.7 Å", "that atom's nearest atoms' distances, Å": {"Fe": [2.41], "Os": [2.44, 2.51, 2.53, 2.79, 2.79, 2.92, 2.92]}, "guest's nearest atoms' distances, Å": {"Os": [2.41, 2.55, 2.6, 2.6, 2.67, 2.67, 2.71, 2.71, 2.74, 2.77, 2.77]}, "guest's Bader charge, e": 0.53, "guest's Bader volume, Å³": 9.5, "guest's moment, μB": 2.45, "relaxation volume, Å³": -3.5, "guest's moment in the other methods, μB": {"PBEsol": 0.92, "RPBE": 1.59, "optB86b-vdW": 1.18}, "atoms around the guest (x y z from it, Å)": "Os 0.87 0.50 2.19; Os -1.31 -0.76 -2.05; Os 0.08 1.61 -2.04; Os 1.44 -0.74 -2.04; Os -2.67 0.04 0.14; Os -1.29 -2.33 0.14; Os -1.25 2.40 0.13; Os 1.45 -2.29 0.13; Os -1.30 -0.75 2.29; Os 1.42 2.36 0.19; Os 2.76 0.05 0.19"}, "path": {"about": "Energies here are r²SCAN's with the quicker settings, over form A, which is the lowest with the final ones. These hops can be repeated without end, and each round advances the guest by 1.37 Å along [1 0 0] on average.", "forms": {"A": {"energy, eV": 0.0, "form": "The guest is on a site of Os, 0.02 Å from its centre. Empty site: Os (2.7 Å from the guest)."}}, "hops": [{"from": "A", "to": "A", "in which": "an atom of Os moves 2.7 Å", "top, eV": 2.98}, {"from": "A", "to": "A", "in which": "the guest moves 2.64 Å", "top, eV": 1.4}]}, "run_times": ["r²SCAN relaxation of the perfect supercell, in our DFT code (96 atoms): 90 s on 16 vCPUs (AMD EPYC).", "r²SCAN single points at the full cutoff, on the fine mesh with a search for lower electronic states, and on the coarse mesh, in our DFT code, 2 runs (95 to 96 atoms): 1,422 to 1,762 s each on 16 vCPUs (AMD EPYC).", "single points in PBEsol, RPBE, optB86b-vdW, in our DFT code, 2 runs (95 to 96 atoms): 238 to 382 s each on 8 vCPUs (AMD EPYC).", "relaxations of a reference crystal or molecule in each functional, in our DFT code, 4 runs (2 atoms): 11 to 29 s each on 8 vCPUs (AMD EPYC).", "a search for forms and paths with the learned potential PET-OMat-S 1.0, which only proposes structures (95 atoms): 199 s on 8 vCPUs (Intel Xeon).", "a stretch of the search for the lowest path, which is many r²SCAN relaxations and elastic bands, in our DFT code (95 atoms): 554 s on one H100.", "r²SCAN single points at the full cutoff, on the fine mesh with a search for lower electronic states, and on the coarse mesh, in our DFT code, 7 runs (95 to 96 atoms): 34 to 44 s each on one H100.", "single points in PBEsol, RPBE, optB86b-vdW, in our DFT code, 2 runs (95 to 96 atoms): 68 to 225 s each on one H100.", "a search for single sites' forms with the learned potential PET-OMat-S 1.0, which only proposes structures, 2 runs (95 to 96 atoms): 47 to 122 s each on 4 vCPUs (AMD EPYC).", "r²SCAN relaxations of one site, in our DFT code, 2 runs (95 to 96 atoms): 135 to 509 s each on 8 vCPUs (AMD EPYC, AMD EPYC 9755)."]}